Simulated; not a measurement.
{"formula": "Ti8PtAu3", "space_group": "P4/mmm", "property": "Mössbauer parameters", "of": {"nucleus": "197Au"}, "method": {"name": "r²SCAN", "program": "dft", "known_error": "Those of linear gold(I) were 11 to 38% too small, and those of square-planar gold(III) up to 1.9 mm/s off, most of all where the measured one is near zero."}, "notes": ["Spin–orbit coupling is left out, which can move the gradients at and beside Pt and Au. In our tests it moved some heavy elements' by next to nothing, and Bi's in Bi₂Se₃ by over half.", "The line was fitted to shifts from −1.47 to +2.45 mm/s, so one outside that range may be further off."], "values": {"sites": {"Au1": {"isomer_shift_mm_per_s": null, "quadrupole_splitting_mm_per_s": -2.3, "Vzz_1e21_V_per_m2": -21.7, "asymmetry": 0, "Vzz_axis": "along c"}, "Au2": {"isomer_shift_mm_per_s": null, "quadrupole_splitting_mm_per_s": -2.27, "Vzz_1e21_V_per_m2": -21.4, "asymmetry": 0, "Vzz_axis": "along c"}}}, "structure": {"cell": {"a": 3.065, "c": 21.388}, "sites": [["Ti", "2g", 0, 0, 0.159], ["Ti", "2g", 0, 0, 0.3302], ["Ti", "2h", 0.5, 0.5, 0.0767], ["Ti", "2h", 0.5, 0.5, 0.4143], ["Pt", "1a", 0, 0, 0], ["Au", "1b", 0, 0, 0.5], ["Au", "2h", 0.5, 0.5, 0.2443]], "relaxed_in": "r²SCAN", "starting_structure": "a guess, made by putting other elements into a structure that a learned potential had relaxed, and scaling its cell"}, "ground_state": {"method": "r²SCAN", "program": "dft", "energy_above_hull_meV_per_atom": 62, "magnetic_order": "none"}, "notes_on_the_results": {"notes": ["The parameters are for atoms at rest. Velocities are for the γ ray of 77.3 keV. The splitting has the sign of eQVzz, for the ground level's tabulated quadrupole moment Q of +547 mb (Stone, IAEA, INDC(NDS)-0833, 2021). A site's number counts its element's sites in the structure's order.", "At Au1 the isomer shift comes out as +5.14 mm/s.", "At Au2 the isomer shift comes out as +5.17 mm/s.", "By Löwdin's projections in the DFT code, Au1's d orbitals hold 9.59 electrons, and dxy + dx²−y² − (dxz + dyz)/2 − dz² is 0.00, with z along the axis of Vzz; Au2's d orbitals hold 9.59 electrons, and dxy + dx²−y² − (dxz + dyz)/2 − dz² is 0.00, with z along the axis of Vzz. These counts move charge from anions to cations, so they compare only between sites with like neighbours, and to about 0.03 electron. A positive imbalance makes Vzz more positive, but uneven p orbitals, which aren't counted, often outweigh it.", "The isomer shift is against a source in Pt, from the density at the nucleus by a straight line that is fitted to the measured shifts of 12 sites. It misses those by nearly a fifth of their range, so the shift isn't given as a value."]}, "run_times": {"this_property": ["r²SCAN single point with electric field gradients (12 atoms, 900 k-points): 28 s on 4 vCPUs (AMD EPYC).", "r²SCAN single point with electric field gradients on a coarser k-mesh as a check (12 atoms, 512 k-points): 58 s on 4 vCPUs (Intel Xeon).", "r²SCAN single point (12 atoms, 512 k-points): 64 s on 4 vCPUs (Intel Xeon).", "Together these used 10 vCPU-minutes."]}}